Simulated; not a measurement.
{"formula": "BaCu6Ge2S8", "space_group": "Pbcm", "property": "point defect", "of": {"defect": "Al on Ge's site", "site": ["Ge", "4d", 0.4566, 0.9573, 0.25]}, "method": {"name": "HSE06 supercell at one k-point, with the atoms held where r²SCAN left them after a search in PBEsol, and corrected for its size", "program": "VASP 6.6.1, with our DFT code for the band gap and the permittivities, and pydefect 0.10.1 for the correction"}, "notes": ["Charges from +1 to −1 were calculated, in a supercell of 136 atoms whose images lie 12.2 Å apart. There, at one mean-value k-point, away from Γ, VASP relaxed nine defect structures with PBEsol, and then, with r²SCAN, the best at each charge that the defect held. A relaxation stops, often at its first step in the second functional, once it is predicted to gain under 4 meV more in the first or 8 meV in the second, and that gain is counted. One that runs out of steps may have up to 50 meV left. The size correction (after Kumagai and Oba) uses a static permittivity of 11.2 to 12.6 by axis. Of two sites it is on the one that is lowest at a charge of −1, by 0.09 eV in PBEsol. Its other charges were started only there, and on another site its levels may differ.", "Only the nearest neighbours are listed, so longer bonds may be left out.", "The remaining notes are on the crystal's structure and ground state.", "r²SCAN puts Cu's and Ag's filled d levels too high, so such a compound's gap is typically 0.6 to 1.1 eV too narrow, and can close."], "caution": "Some of these results are doubtful; see the notes after them.", "values": {"host_band_gap_eV": 2.09, "stable_charges": [0, -1], "transition_levels": [{"charges": "0/-1", "above_valence_band_eV": null, "below_conduction_band_eV": null}]}, "structure": {"cell": {"a": 6.109, "b": 11.979, "c": 17.485}, "sites": [["Ba", "4d", 0.0693, 0.2281, 0.25], ["Cu", "8e", 0.0517, 0.0042, 0.6285], ["Cu", "8e", 0.4424, 0.5926, 0.5469], ["Cu", "8e", 0.4924, 0.2059, 0.1247], ["Ge", "4c", 0.0082, 0.25, 0], ["Ge", "4d", 0.4566, 0.9573, 0.25], ["S", "4d", 0.1903, 0.4962, 0.25], ["S", "4d", 0.4219, 0.7716, 0.25], ["S", "8e", 0.2251, 0.63, 0.0556], ["S", "8e", 0.2285, 0.1656, 0.584], ["S", "8e", 0.3128, 0.0269, 0.1404]], "relaxed_in": "r²SCAN", "starting_structure": "a calculated one from the Materials Project"}, "ground_state": {"method": "r²SCAN", "program": "our DFT code", "energy_above_hull_meV_per_atom": 24, "magnetic_order": "none"}, "notes_on_the_results": {"notes": ["VASP then ran HSE06 on two of the defect's structures and on the perfect cell, with the atoms held. Those are the states that were stable in r²SCAN or might become so, and the hybrid hasn't tested any other charge. The valence-band top is the perfect cell's highest level, moved by r²SCAN's step from its k-point to the true top, and the gap of 2.1 eV is HSE06's by our DFT code.", "A carrier is widely spread in the hybrid. In so small a cell its exchange with itself and the size correction then make its level too deep, so that isn't settled. In our tests such acceptors came out 0.15 to 0.35 eV deeper than measured.", "As the Fermi level rises through the gap, the defect's charge goes from 0 to −1. (0/−1) isn't settled, and came out 0.13 eV above the valence-band top and 1.96 eV below the conduction-band bottom. No positive state was found to be stable in the gap.", "Counting from the valence-band top, the study from r²SCAN's energies, in the same gap, has (0/−1) shallow, about 0.09 eV from the valence-band top by a hydrogen-like model.", "At a charge of −1, it has 4 S at 2.22 to 2.28 Å, where Ge had 4 S at 2.21 to 2.27 Å. At a charge of 0, with one unpaired electron, it has 4 S at 2.21 to 2.26 Å, where Ge had 4 S at 2.21 to 2.27 Å.", "At a charge of 0 a carrier has a wide orbital, which in so small a cell gains up to 0.05 eV too much by exchange with itself, so it may be bound that much less."], "on_the_method": {"known_error": "Only two deep acceptors' levels were checked, which were 0.06 and 0.13 eV deeper than measured."}}, "run_times": {"this_property": ["Our DFT code, r²SCAN single point (68 atoms, 8 k-points): 21 s on 16 vCPUs (AMD EPYC).", "Our DFT code, HSE06 single point with band energies (68 atoms, 4 k-points, bands at 3 k-points): 11 min on 32 vCPUs (AMD EPYC).", "Our DFT code, r²SCAN single point with band energies (68 atoms, 20 k-points, bands at 4 k-points): 33 s on 16 vCPUs (AMD EPYC).", "Our DFT code, r²SCAN DFPT Γ-point phonons, permittivity and Born charges with their ground state (68 atoms, 24 k-points, further k-points of its own for the field's response): 22 min on 16 vCPUs (AMD EPYC).", "pydefect, finite-size charge corrections, 11 runs: 2 to 3 s each on 4 vCPUs, summing to 26 s.", "Its runs, timed or not, include those on the perfect crystal, and the semilocal search for the defect's structures."]}}